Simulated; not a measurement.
{"formula": "Cu3In3O8", "space_group": "P2_1/c", "property": "band gap", "method": {"name": "HSE06, without phonons or spin–orbit coupling", "program": "dft", "known_error": "In our tests on nine magnetic oxides of copper, HSE06's gap was always wider than the measured one, by 1.4 eV on average."}, "notes": ["Whether the gap is direct is judged in the zone of the magnetic cell, which is twice as large as the crystal's primitive cell and folds its bands.", "HSE06 with spin–orbit coupling isn't set up here for magnets.", "Spin–orbit coupling, which is left out, may change this gap.", "The remaining notes are on the crystal's structure and ground state.", "r²SCAN can choose the wrong magnetic order, or give one to a crystal that really has none."], "values": {"band_gap_eV": 2.04, "gap_type": "direct", "least_direct_gap_eV": 2.04, "band_gap_with_spin_orbit_eV": null, "sizes_of_the_largest_moments_within_atomic_spheres_μB": {"Cu": 0.7}}, "structure": {"cell": {"a": 6.11, "b": 10.066, "c": 5.894, "beta": 110.75}, "sites": [["Cu", "2a", 0, 0, 0], ["Cu", "4e", 0.0242, 0.1922, 0.4954], ["In", "2d", 0.5, 0, 0.5], ["In", "4e", 0.4496, 0.6671, 0.477], ["O", "4e", 0.0197, 0.6511, 0.3353], ["O", "4e", 0.2975, 0.6561, 0.0792], ["O", "4e", 0.3227, 0.0128, 0.1031], ["O", "4e", 0.3522, 0.1724, 0.6242]], "relaxed_in": "r²SCAN", "starting_structure": "a calculated one from the Materials Project"}, "ground_state": {"method": "r²SCAN", "program": "dft", "energy_above_hull_meV_per_atom": 32, "band_gap_eV": 0.71, "magnetic_order": "antiferromagnetic"}, "run_times": {"this_property": ["HSE06 single point with band energies (56 atoms, 8 k-points, bands at 7 k-points, spin-polarised): 2.5 min on 32 vCPUs (AMD EPYC)."]}}